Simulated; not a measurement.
{"formula": "CaBi2ScO6", "space_group": "R3", "property": "magnetic ground state among collinear orders", "method": {"name": "r²SCAN", "program": "dft", "known_error": "On insulators without a U in our tests, it told rightly whether a magnet has a net moment or is an antiferromagnet in 124 of 135, missed measured ordered moments by 0.4 μB on average, and gave an order to 9 of 22 that really have none. Its competing phases and elements may have used any of our builds. Put on one zero, their energies agreed within 0.13 meV per atom in nine of ten, but about one magnetic run in fifty ended in another state."}, "notes": ["The moments are spins alone, and a site's is that within a sphere whose radius is about 0.4 of its atom's shortest bond.", "A label such as Bi1 counts that element's sites, in the structure's order.", "The values with spin–orbit coupling rest on a further run, with no atom moved and the spins started along c. All the others leave it out."], "caution": "Some of these results are doubtful; see the notes after them.", "values": {"magnetic_order": "ferromagnetic", "kind_of_order_is_decided_in_this_method": false, "net_moment_μB_per_formula_unit": 1.0, "magnetisation_T": 0.081, "site_moments_μB": {"Bi1": 0.11, "O1": 0.09, "O2": 0.18}, "with_spin_orbit": {"sizes_of_spin_moments_μB": {"O": 0.13}, "net_spin_moment_μB_per_formula_unit": 1.0}, "without_it_on_the_same_k_points": {"sizes_of_spin_moments_μB": {"O": 0.13}, "net_spin_moment_μB_per_formula_unit": 1.0}, "list_of_orders": [{"order": "parallel spins", "energy_meV_per_magnetic_atom": 0}, {"order": "spins opposed in none of the O2–O2 pairs at 2.78 Å and all at 5.03 Å", "energy_meV_per_magnetic_atom": 0.3}, {"order": "spins opposed in 2/3 of the O2–O2 pairs at 2.78 Å and 1/3 at 5.03 Å (0.2 μB on only 1/3 of the O)", "energy_meV_per_magnetic_atom": 0.9}, {"order": "spins opposed in 2/3 of the O2–O2 pairs at 2.78 Å and 2/3 at 5.03 Å (0.2 μB on only 1/3 of the O)", "energy_meV_per_magnetic_atom": 1.1}]}, "structure": {"cell": {"a": 5.776, "c": 15.01}, "sites": [["Ca", "3a", 0, 0, 0], ["Bi", "3a", 0, 0, 0.2144], ["Bi", "3a", 0, 0, 0.7213], ["Sc", "3a", 0, 0, 0.5074], ["O", "9b", 0.0183, 0.3995, 0.7809], ["O", "9b", 0.0582, 0.6715, 0.2748]], "relaxed_in": "r²SCAN", "starting_structure": "a calculated one from the Alexandria database"}, "ground_state": {"method": "r²SCAN", "program": "dft", "energy_above_hull_meV_per_atom": 92}, "notes_on_the_results": {"notes": ["By their coarse meshes of k-points, the list's energies can be several meV off.", "The magnetic order is undecided, since the lowest states are too close to rank with confidence. One of them has opposed spins and no net moment, and the values are for another.", "This is the lowest state found from ten collinear starts. The list's distances and energies, per magnetic atom, are from rougher runs with fewer k-points, on the structure relaxed from parallel spins. With the full k-points, and relaxed only where that promised a gain, the best other state lies 0.3 meV per magnetic atom higher. The gap depends on the order: in r²SCAN and on the same k-points, another state, with opposed spins and no net moment, has a gap that is 0.26 eV wider. The list leaves out the state without moments, which lies at +15.3. The atoms that count as magnetic here are half of the Bi and all of the O.", "In r²SCAN, a gap as narrow as this crystal's is often half the real one, or less.", "By the formula's charges, its Bi has a partly filled s shell, so in the real crystal those ions may split into two valences, and have no moments. In our tests the lowest forms of BaBiO₃, SrBiO₃ and BiO₂ had two Bi sites and no moments."]}}